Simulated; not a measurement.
{"formula": "Bi12TiO20", "space_group": "I23", "property": "the elastic constants, and the bulk, shear and Young's moduli", "method": {"name": "small strains, starting from the crystal as relaxed in MS2", "program": "VASP 6.6.1", "run_in": "MS2", "as_run": ["VASP strained the relaxed crystal, in MS2."], "in_general": "The cell is strained slightly along each independent direction, its atoms are relaxed, and the elastic constants are read from the stresses, in the ground state's own method and magnetic order. The moduli are Hill's means for a dense polycrystal at 0 K. They say how a perfect crystal gives at first, and nothing of when it yields or breaks. Our DFT code, VASP or ABINIT gives the forces and stresses, and our own scripts fit the constants to them. Outside our DFT code they also relax the atoms, and they correct VASP's stress for its cutoff."}, "notes": ["VASP strained the relaxed crystal, in MS2."], "structure": {"cell": {"a": 10.155}, "sites": [["Bi", "24f", 0.0149, 0.1758, 0.3193], ["Ti", "2a", 0, 0, 0], ["O", "8c", 0.1935, 0.1935, 0.1935], ["O", "8c", 0.3961, 0.3961, 0.3961], ["O", "24f", 0.0116, 0.3673, 0.7506]], "relaxed_in": "MS2", "starting_structure": "a calculated one from the Materials Project"}, "values": {"bulk_modulus_in_GPa": 61, "shear_modulus_in_GPa": 33, "Young's_modulus_in_GPa": 85}, "notes_on_the_results": {"notes": ["Elastic constants in GPa (atoms relaxed under strains of about 1%): C₁₁ = 125, C₁₂ = 28.3, C₄₄ = 26.0.", "A polycrystal, by Hill's mean: bulk modulus 60.5 GPa, shear modulus 33.4 GPa, Young's modulus 84.7 GPa, Poisson's ratio 0.27."]}, "run_times": {"this_calculation": ["The learned potential PET-OMat, finite-difference Hessian to precondition DFT's relaxation, 3 runs (33 atoms): 17 to 20 s each on 4 vCPUs (AMD EPYC), summing to 56 s.", "VASP, MS2 relaxation in a fixed cell for the elastic constants, 3 runs (33 atoms, 32 k-points): from 6.0 min (2 steps) to 92 min (20 steps) on 16 vCPUs, summing to 2.8 h.", "Together these used 44 vCPU-hours."]}}